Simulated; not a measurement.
{"formula": "CsTi3Bi5", "space_group": "P6/mmm", "property": "the elastic constants, and the bulk, shear and Young's moduli", "method": {"name": "small strains, starting from the crystal as relaxed in SCAN", "program": "VASP 6.6.1", "run_in": "SCAN", "as_run": ["VASP strained the relaxed crystal, in SCAN."], "by_quantity": ["bulk modulus: SCAN, Hill's mean"], "in_general": "The cell is strained slightly along each independent direction, its atoms are relaxed, and the elastic constants are read from the stresses, in the ground state's own method and magnetic order. The moduli are Hill's means for a dense polycrystal at 0 K. They say how a perfect crystal gives at first, and nothing of when it yields or breaks. Our DFT code, VASP or ABINIT gives the forces and stresses, and our own scripts fit the constants to them. Outside our DFT code they also relax the atoms, and they correct VASP's stress for its cutoff."}, "notes": ["VASP strained the relaxed crystal, in SCAN."], "caution": "Some of these results are doubtful; see the notes after them.", "structure": {"cell": {"a": 5.762, "c": 9.69}, "sites": [["Cs", "1a", 0, 0, 0], ["Ti", "3g", 0.5, 0, 0.5], ["Bi", "1b", 0, 0, 0.5], ["Bi", "4h", "1/3", "2/3", 0.2491]], "relaxed_in": "SCAN", "starting_structure": "a calculated one from the Open Quantum Materials Database"}, "values": {"bulk_modulus_in_GPa": 26, "shear_modulus_in_GPa": 16, "Young's_modulus_in_GPa": 39}, "notes_on_the_results": {"notes": ["Elastic constants in GPa (atoms relaxed under strains of about 2%, x along a and y in the plane of a and b): C₁₁ = 87.3, C₁₂ = 35.1, C₁₃ = 12.2, C₃₃ = 18.4, C₄₄ = 10.3.", "A polycrystal, by Hill's mean: bulk modulus 26.2 GPa, shear modulus 15.8 GPa, Young's modulus 39.4 GPa, Poisson's ratio 0.25. The crystal is so anisotropic that the mean is only a rough guide, since Reuss's and Voigt's bounds put the bulk modulus between 17.7 and 34.6 GPa and the shear modulus between 13.3 and 18.3 GPa.", "A strain moves atoms by up to 0.06 Å, so a constant may depend on the strain's size."]}, "run_times": {"this_calculation": ["The learned potential PET-OMat, finite-difference Hessian to precondition DFT's relaxation, 5 runs (9 atoms): 7 to 12 s each on 4 vCPUs (Intel Xeon), summing to 52 s.", "VASP, SCAN relaxation in a fixed cell for the elastic constants, 3 runs (9 atoms, 600 k-points): from 7.4 min (2 steps) to 11 min (3 steps) on 16 vCPUs (Intel Xeon), summing to 28 min.", "VASP, SCAN relaxation in a fixed cell for the elastic constants, 2 runs (9 atoms, 600 k-points): 21 min (4 steps) and 38 min (5 steps) on 32 vCPUs.", "VASP, SCAN single point for the elastic constants (9 atoms, 600 k-points): 5.8 min on 16 vCPUs (AMD EPYC).", "Together these used 41 vCPU-hours."]}}